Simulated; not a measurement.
{"title": "A matched pair for the selective deposition of Si: Si₂H₆, with no inhibitor, on bare SiGe and on SiO₂", "precursor": "Si₂H₆ [disilane]", "series": ["Selective deposition: Si₂H₆ [disilane], with no inhibitor, on two surfaces. The first is each member in turn, and the second is amorphous SiO₂ with 4.1 OH per nm²", "Selective deposition: each precursor, with no inhibitor, on two surfaces. The first is bare Si₀.₅Ge₀.₅(100), with buckled dimers (p(2×2)), and the second is amorphous SiO₂ with 4.1 OH per nm²"], "method": "Plane-wave PAW DFT, on periodic slabs. Learned potentials quenched any glass and proposed the poses and paths, and r²SCAN+rVV10 refined the lowest, so it gives the structures, bond lengths and charges. The other functionals' energies are single points on those structures, with hybrids only where the slab has a gap. A lower pose or path may exist, and only a few sorts of first reaction were searched.", "known_errors": "Such calculations failed our test of whether they predict a measured selectivity. A kinetic rule, which we fixed beforehand, turned their energies into a call of growth on one surface, on the other, or with no selectivity. It was right for 22 of 50 published cases (44%), where always saying “no selectivity” is right for 25. Of the 25 selective cases it got 6 and had 3 backwards, and it called 9 of the other 25 selective. Where all the functionals agreed it was right for 19 of 38. On 24 further cases it got 11, as does that same guess. This tests the slabs, the energies and that rule together, and says nothing of any one energy's accuracy. The simpler comparisons of rates that are given here weren't tested themselves, and neither they nor the methods' agreement should be read as a forecast of whether or where a film grows. Each surface is one small, ideal patch, which is taken to stay as it is. A rate is that of the most reactive site that was found, however scarce, so a face with few such sites can seem as reactive as one with many. Steps, grain boundaries, dirt, later reactions, the precursor's decomposition in the gas and the growth of nuclei are left out, so a ratio of first steps' rates isn't a film's selectivity. This method's transition states missed our check against measurements: r²SCAN+rVV10 put 18 of 19, mostly of small molecules on silicon and metals, lower against the gas than experiments do, and was off by 0.38 eV on average (76% of their mean size, or 3.7 decades in a rate at 250 °C), and rev-vdW-DF2 by 0.30 eV (59%). A second check judged r²SCAN+rVV10's mean errors by pass marks that we fixed beforehand. Its measurements are mostly of small molecules, and its desorptions mostly of weakly bound ones, near 200 K. The 55 free-energy barriers to desorption from metals were 22% off, mostly too high, which passes, but is no better than guessing one value for all (rev-vdW-DF2 was 30% off, mostly too low, and misses). Without Au and Ag r²SCAN+rVV10's error is 32%, which would miss. The 31 on bare oxides and graphite were 18% off, which passes (rev-vdW-DF2 was 29% off, and misses). The 20 prefactors of desorption were 1.5 decades off, mostly too high, which only just passes, but is no better than guessing one value for all. The 16 free-energy barriers to a first reaction on metals were 26% off, mostly too low, which misses (rev-vdW-DF2 was 26% off, mostly too low, and misses). The 14 free-energy barriers to a layer's decomposition on metals were 51% off, mostly too high, which misses, and is no better than guessing one value for all (rev-vdW-DF2 was 50% off, and misses). The worst was four times too high, in a perfect layer that left its fragments no free site, and 3 more layers gave no value. The 10 chances that a precursor reacts at a collision were 4.2 decades off, too high in 8, which misses, and is no better than guessing one value for all (rev-vdW-DF2 was 4.0 decades off, too high in 8, and misses). About half of those references are our estimates from the dose that saturates a face, whereas the calculation is for its best site. The 12 chances that H₂ or CH₄ reacts at a collision with a metal were 1.6 decades off, too high in 12, which passes (rev-vdW-DF2 was 1.0 decades off, too high in 10, and passes). The 43 full layers' densities were 27% off, which misses. On metals the outcome was right for 42 of 43 molecules that react on heating, and 18 of 27 that leave whole, which misses. Another 5 of its slowest cases hadn't ended. No rate was checked for a precursor of Mo, Ru or Hf, on a native oxide, or for any precursor on a layer. The SiO₂ slab isn't in its lowest form. The values here count from the slab as it was prepared, unless they say otherwise.", "definitions": "Energies are electronic ones, in eV, with no zero-point term. A binding energy, a top and a reaction energy count from the surface and the molecule apart, and are negative where they lie lower. A reaction's top is its highest saddle, or what stands in for one, and its products may lie higher still. Its barrier is that top above the whole molecule's bound state, as it's given. No barrier was searched between that state and the gas or a path's start, so the desorption barrier is taken as the binding's size. A reaction's values are those of the site where its path was followed, and its product may lie lower at another. A table of the fastest reaction's rates takes each method's own fastest at each temperature. A star marks what is bound to the surface, and ·H a molecule or ligand that has taken up a hydrogen.", "rates": {"about": "Rates are by transition-state theory, from each named method's energies on r²SCAN+rVV10's structures, with a value for each temperature. The spread is the range of the methods' logarithms. rev-vdW-DF2 and optB88-vdW are close kin, so their agreement shows little. Gases are ideal, with their translation, rigid rotation, symmetry number and spin. Calculated vibrations are r²SCAN+rVV10's harmonic ones, of the whole molecule and of the surface's light atoms that it engages. A small imaginary one counts as real, and any under 50 cm⁻¹ is raised to that. Estimated vibrations come from a rule of ours, which turns a gas's rigid motions into soft vibrations and is fitted to calculated ones, so their prefactors are only typical ones. On 919 calculated states, most of them outside that fit, it misses the free energy's thermal part by 12% on average (about 13-fold in a rate at 280 °C), and by far more with bulky ligands, so it's shifted to match a like calculated state where there is one. Every site is taken to cover 0.2 nm², to match the calculated one, to ignore its neighbours and to trap each molecule that strikes it while it's empty. Desorption follows from that by detailed balance. “At once” marks a constant over kT/h, about 10¹³ s⁻¹, where this theory fails and no spread is given. A reaction's rate is how fast an unreacted site is converted for good, if that were its only reaction. A product can fall back until its by-product leaves, or until a further step uses it up, which is assumed to take a second. Only the time that a site spends unreacted is counted, so a rate can exceed that step's. The rate includes the wait for a molecule, so it can't exceed the collisions, and methods that all reach that limit may still differ on the barrier. Tunnelling, other conformers and a weakly bound molecule's free gliding are left out, so the spread isn't the whole error. These are single steps on an ideal face, and not rates of growth.", "celsius": [400, 500, 600], "pressures_Pa": {"precursor": 10}}, "surfaces": {"bare SiGe": {"is": "bare Si₀.₅Ge₀.₅(100), with buckled dimers (p(2×2))", "note": "The alloy is one random arrangement, with each layer half Ge and every dimer Si–Ge, whereas Ge gathers at a real face.", "slab's_band_edges_from_the_vacuum_eV": {"r²SCAN+rVV10": {"highest_filled": -5.3, "lowest_empty": -4.73}, "HSE06-D3(BJ)": {"highest_filled": -5.44, "lowest_empty": -4.52}}}, "SiO₂": {"is": "amorphous SiO₂ with 4.1 OH per nm²", "note": "This is one patch of 1.5 nm² of one glass, whose sites differ from each other and from other patches'. It has strained small rings, and hollows about 5 Å deep.", "slab's_band_edges_from_the_vacuum_eV": {"r²SCAN+rVV10": {"highest_filled": -8.15, "lowest_empty": -1.93}, "HSE06-D3(BJ)": {"highest_filled": -9.09, "lowest_empty": -1.75}}}}, "precursor_on_the_clean_surfaces": {"bare SiGe": {"cell": "1.22 nm², 72 atoms before the gas, 2×2 k-points and 510 eV", "doubts": ["Scissions were searched for within a row of dimers. One across the trough between two rows is given only if a pose fell that way, and its top might be lower, as one molecule's was by 0.25 eV."], "whole_molecule": {"held_by": "one of its H, which bridges to the face's Si", "shortest_distances_Å": {"its H to the face's Si": 1.78}, "its_most_stretched_bond": "Si–H, by 5%", "binding_energy_eV": {"r²SCAN+rVV10": -0.63, "rev-vdW-DF2": -0.53, "optB88-vdW": -0.61, "HSE06-D3(BJ)": -0.82, "spread": "0.29 eV (46%)"}, "vibrations": "calculated", "desorption": {"log10_prefactor_per_second_at_500_C": 15.4, "log10_rate_constant_per_second": {"r²SCAN+rVV10": [11.8, 12.2, 12.6], "rev-vdW-DF2": [12.5, 12.9, 13.2], "optB88-vdW": [11.9, 12.4, 12.7], "HSE06-D3(BJ)": [10.3, 11.0, 11.5], "spread": [2.2, 1.9, 1.7]}}}, "fastest_reaction_by_r²SCAN+rVV10_at_500_C": {"equation": "Si₂H₆ → SiH₂(SiH₃)* + H*", "doubts": ["Some of these results are doubtful; see the notes after them."], "sort": "scission of its Si–H bond", "lengths_at_its_top_Å": {"Si–H, parting": 1.65, "Si–Ge, forming": 2.91, "H–Si, forming": 1.79}, "barrier_eV": {"r²SCAN+rVV10": 0.19, "rev-vdW-DF2": 0.27, "optB88-vdW": 0.34, "HSE06-D3(BJ)": 0.32, "spread": "0.15 eV (79%)"}, "top_eV": {"r²SCAN+rVV10": -0.44, "rev-vdW-DF2": -0.26, "optB88-vdW": -0.27, "HSE06-D3(BJ)": -0.5, "spread": "0.24 eV (55%)"}, "reaction_energy_eV": {"r²SCAN+rVV10": -1.91, "rev-vdW-DF2": -1.55, "optB88-vdW": -1.61, "HSE06-D3(BJ)": -2.01, "spread": "0.46 eV (24%)"}, "vibrations": "calculated", "log10_prefactor_per_second_at_500_C": 11.3, "notes_on_the_results": {"doubts": ["By r²SCAN+rVV10 at 500 °C its product mostly falls back, so its rate rests on the assumed further step, and would be higher if that is quicker."]}}, "log10_rate_of_the_fastest_reaction_per_site_per_second": {"r²SCAN+rVV10": [1.6, -0.2, -0.8], "rev-vdW-DF2": [-1.1, -1.9, -1.9], "optB88-vdW": [-0.7, -1.8, -1.7], "HSE06-D3(BJ)": [2.3, 0.5, -0.3], "spread": [3.4, 2.4, 1.6]}, "other_reactions": [{"equation": "Si₂H₆ → SiH₃* + SiH₃* (one of its paths)", "r²SCAN+rVV10": {"top_eV": 0.09, "reaction_energy_eV": -2.19}, "notes_on_the_results": {"doubts": ["A path with a saddle 0.23 eV lower was passed over, for its poorer product or its other stages."]}}, {"equation": "Si₂H₆ → SiH₃* + SiH₃* (one of its paths)", "r²SCAN+rVV10": {"top_eV": 0.11, "reaction_energy_eV": -2.2}}]}, "SiO₂": {"cell": "1.45 nm², 101 atoms before the gas, 1×1 k-points and 540 eV", "whole_molecule": {"held_by": "1 dihydrogen bond between its H and the face's H", "shortest_distances_Å": {"its H to the face's H": 1.79}, "binding_energy_eV": {"r²SCAN+rVV10": -0.51, "rev-vdW-DF2": -0.51, "optB88-vdW": -0.71, "HSE06-D3(BJ)": -0.66, "ωB97M-V": -0.56, "spread": "0.20 eV (39%)"}, "vibrations": "calculated", "desorption": {"log10_prefactor_per_second_at_500_C": 14.9, "log10_rate_constant_per_second": {"r²SCAN+rVV10": [12.4, 12.7, 13.0], "rev-vdW-DF2": [12.3, 12.7, 12.9], "optB88-vdW": [10.9, 11.4, 11.8], "HSE06-D3(BJ)": [11.2, 11.7, 12.1], "ωB97M-V": [12.0, 12.4, 12.7], "spread": [1.5, 1.3, 1.2]}}}, "fastest_reaction_by_r²SCAN+rVV10_at_500_C": {"equation": "O–H* + Si₂H₆ → O–SiH₂(SiH₃)* + H₂", "sort": "exchange of its H with the face's O–H", "lengths_at_its_top_Å": {"O–H, parting": 1.17, "Si–H, parting": 1.73, "H–H, forming": 1.04, "Si–O, forming": 1.82}, "barrier_eV": {"r²SCAN+rVV10": 1.56, "rev-vdW-DF2": 1.55, "optB88-vdW": 1.6, "HSE06-D3(BJ)": 1.67, "ωB97M-V": 1.83, "spread": "0.28 eV (18%)"}, "top_eV": {"r²SCAN+rVV10": 1.05, "rev-vdW-DF2": 1.04, "optB88-vdW": 0.9, "HSE06-D3(BJ)": 1.01, "ωB97M-V": 1.27, "spread": "0.37 eV (35%)"}, "reaction_energy_with_the_by_product_in_the_gas_eV": {"r²SCAN+rVV10": -0.98, "rev-vdW-DF2": -0.98, "optB88-vdW": -1.22, "HSE06-D3(BJ)": -1.02, "ωB97M-V": -1.03, "spread": "0.24 eV (24%)"}, "desorption_barrier_of_the_by_product_eV": {"r²SCAN+rVV10": 0.04, "rev-vdW-DF2": 0.04, "optB88-vdW": 0.06, "HSE06-D3(BJ)": 0.06, "ωB97M-V": 0.05, "spread": "0.02 eV"}, "vibrations": "calculated", "log10_prefactor_per_second_at_500_C": 10.6}, "log10_rate_of_the_fastest_reaction_per_site_per_second": {"r²SCAN+rVV10": [-7.7, -6.7, -5.9], "rev-vdW-DF2": [-7.6, -6.6, -5.9], "optB88-vdW": [-6.5, -5.7, -5.0], "HSE06-D3(BJ)": [-7.4, -6.4, -5.7], "ωB97M-V": [-9.3, -8.1, -7.2], "spread": [2.8, 2.4, 2.2]}, "other_reactions": [{"equation": "O–H* + Si₂H₆ → O–SiH₃* + SiH₄", "doubts": ["Some of these results are doubtful; see the notes after them."], "r²SCAN+rVV10": {"top_eV": 1.33, "reaction_energy_with_the_by_product_in_the_gas_eV": -1.11}, "notes_on_the_results": {"doubts": ["Its saddle is DFT's version of a proposed path's top, and wasn't joined to the reactants and the product, so a higher one may lie on the way."]}}]}}, "comparison": {"about": "These are calculated steps on ideal slabs, and no forecast of whether or where a film grows, even where the methods agree. A rule that we built on such steps called 22 of 50 published cases of selective deposition rightly (44%), where always saying “no selectivity” gets 25. What follows comes from the same states as the rates above. The precursor's uptake is how often an empty site gains it for at least a second. Where the bound molecule stays that long, every collision is assumed to count, less any that a calculated saddle before that state turns back. Otherwise it's the collisions times the chance of its likeliest reaction that leaves its central atom there. It has a range where a product can fall back or carry that atom off, or where the whole molecule, if it ignored its neighbours, would fill most sites but leaves within a second, as the further step that uses that state up takes a second or no time. Where r²SCAN+rVV10 has a by-product leave within that second, its calculated exit is the further step, and gives no range.", "log10_of_the_precursor's_uptake_on_bare SiGe_over_that_on_SiO₂": {"r²SCAN+rVV10": ["9.2 to 10.6", "6.5 to 9.2", "5.1 to 8.2"], "rev-vdW-DF2": ["6.5 to 9.2", "4.8 to 8.0", "3.9 to 7.1"], "optB88-vdW": ["5.8 to 8.2", "3.9 to 7.2", "3.3 to 6.4"], "HSE06-D3(BJ)": ["9.6 to 10.7", "6.9 to 9.3", "5.4 to 8.3"], "spread": [3.8, 3.0, 2.1]}, "at_500_C": "By r²SCAN+rVV10, on bare SiGe the precursor is taken up by reacting (Si₂H₆ → SiH₂(SiH₃)* + H*), at about 10^0 s⁻¹, or at about 10^3 s⁻¹ if that product, which can fall back, is used up at once. On SiO₂ the precursor is taken up by reacting (O–H* + Si₂H₆ → O–SiH₂(SiH₃)* + H₂), at about 10^-7 s⁻¹. Its calculated uptake is at least tenfold faster on bare SiGe by all 4 methods."}, "run_times": {"about": "Measured hours of all the calculations that this pair draws on, most of which other records share. A card is a GPU.", "programs": ["dft", "dft", "PET-MAD-S 1.6.0", "simple-dftd3 1.7"], "r²SCAN+rVV10": {"core_hours": 231.72}, "rev-vdW-DF2": {"core_hours": 8.38}, "optB88-vdW": {"core_hours": 10.03}, "HSE06-D3(BJ)": {"core_hours": 33.07}, "ωB97M-V": {"core_hours": 31.07, "card_hours": 0.01}, "searches, and other runs": {"core_hours": 81.45, "card_hours": 0.15}}}